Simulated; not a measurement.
{"formula": "MgF2", "space_group": "P4_2/mnm", "property": "the optical frequencies, with the atoms that move in each", "method": {"name": "lattice dynamics at Γ, starting from the crystal as relaxed in OFR2", "program": "VASP 6.6.1", "run_in": "OFR2", "as_run": ["VASP calculated the vibrations at Γ from displacements in OFR2, for the relaxed crystal."], "in_general": "The harmonic frequencies at the zone centre of the primitive cell are calculated in the ground state's own method and magnetic order, for a metal or an insulator. They leave out the longitudinal shift, anharmonicity and the rest of the zone, so they can't show that a crystal is stable. Against 15 or more crystals' measurements, r²SCAN's and HSE06's highest frequency was typically 2 or 3% off, more if soft. Our DFT code gives the force constants, or VASP the forces on displaced atoms, from which our own scripts take them. The scripts impose the crystal's symmetry and the acoustic sum rule, and find the modes."}, "notes": ["VASP calculated the vibrations at Γ from displacements in OFR2, for the relaxed crystal."], "structure": {"cell": {"a": 4.606, "c": 3.039}, "sites": [["Mg", "2a", 0, 0, 0], ["F", "4f", 0.303, 0.303, 0]], "relaxed_in": "OFR2", "starting_structure": "a measured one from the Crystallography Open Database"}, "values": {"lowest_optical_vibration_at_Γ_in_cm⁻¹": 80, "highest_vibration_at_Γ_without_the_longitudinal_shift_in_cm⁻¹": 517}, "notes_on_the_results": {"notes": ["Optical vibrations at Γ in cm⁻¹, each with the element that has the largest share of its kinetic energy: 80 (100% F), 202 (55% Mg), 239 (×2, 72% F), 291 (100% F), 297 (×2, 100% F), 409 (61% Mg), 414 (100% F), 417 (×2, 99% Mg), 433 (55% F), 464 (×2, 66% F), 517 (100% F). In a polar crystal these are the transverse frequencies.", "Each element's frequency in cm⁻¹, if one of its atoms moved in every primitive cell, all in step, with the other atoms held, as a root mean square over sites and directions: Mg 349 and F 324. That leaves out the forces between an atom and its own copies, the nearest 3.0 Å away, so an atom that moved alone could be far faster. The root mean square of all the frequencies at Γ, with the three acoustic ones as zero, is 333 cm⁻¹."]}, "run_times": {"this_calculation": ["VASP, OFR2 forces in one displaced cell for Γ phonons, 8 runs (6 atoms, 128 k-points): 20 to 29 s each on 16 vCPUs (AMD EPYC), summing to 3.4 min."]}}